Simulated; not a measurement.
{"formula": "BaAg2SnSeS3", "space_group": "P1", "property": "large polarons", "method": {"name": "r²SCAN+rVV10, by Fröhlich's model and Feynman's solution of it, from the band masses, the Born charges and the vibrations at Γ, with the response to a field in r²SCAN", "program": "dft", "known_error": "In our tests on six simple semiconductors and halides, the electrons' coupling lay within 20% of the value that follows from measurements in five (listed by Devreese, arXiv:cond-mat/0004497) and was half of it in CuCl (whose measured phonon we took from memory), and holes, edges of d or f bands and compounds of Pb, Bi or Po weren't tested."}, "notes": ["Spin–orbit coupling is left out. Where an edge is made of the levels of Sn or Se, other than s levels, it can change that carrier's mass severalfold, and the other values change with the mass.", "Masses are in electron masses, at the polar phonons' energy from each band edge, and α is the Fröhlich coupling. The model leaves out short-range forces, which can trap a carrier whatever its α.", "Here k is in the reciprocal vectors of the cell that is given.", "The remaining notes are on the crystal's structure and ground state.", "r²SCAN+rVV10 puts Cu's and Ag's filled d levels too high, so such a compound's gap is typically 0.6 to 1.1 eV too narrow, and can close."], "caution": "Some of these results are doubtful; see the notes after them.", "values": {"electron_frohlich_coupling": 1.05, "electron_polaron_binding_meV": 23, "electron_polaron_mass_m_e": 0.35, "hole_frohlich_coupling": 1.29, "hole_polaron_binding_meV": 28, "hole_polaron_mass_m_e": 0.55, "mean_longitudinal_polar_phonon_meV": 21}, "structure": {"cell": {"a": 6.4, "b": 6.44, "c": 6.487, "alpha": 115.2, "beta": 111.86, "gamma": 101.19}, "sites": [["Ag", "1a", 0, 0, 0], ["Ag", "1a", 0.3861, 0.356, 1.0005], ["Ba", "1a", 0.7019, 0.1931, 0.512], ["Sn", "1a", 0.1956, 0.6853, 0.4907], ["Se", "1a", 0.2312, 0.7214, 0.9069], ["S", "1a", 0.1741, 0.0612, 0.5101], ["S", "1a", 0.5612, 0.6531, 0.4849], ["S", "1a", 0.8306, 0.3162, 0.105]], "relaxed_in": "r²SCAN+rVV10", "starting_structure": "a calculated one from the Open Quantum Materials Database"}, "ground_state": {"method": "r²SCAN+rVV10", "program": "dft", "energy_above_hull_meV_per_atom": 4, "magnetic_order": "none"}, "notes_on_the_results": {"notes": ["ε∞ is 6.39 and ε₀ is 12.0, and 1/ε∞ − 1/ε₀, as a mean over directions, is 0.0729. The longitudinal polar modes that screen most lie between 9 and 45 meV. One mean stands for them only roughly.", "Electrons, at Γ: the conductivity mass is 0.29, and α uses ⟨√m⟩² = 0.29. Summed over the polar modes, α is 1.05, and with a mean phonon of 21 meV the length √(ħ/2mω) is 24.8 Å. The polaron is bound by 22.6 meV, and its mass is 0.35.", "Holes, at the zone-boundary point k = (0.5, 0.5, −0.5): the conductivity mass is 0.43, and α uses ⟨√m⟩² = 0.45. Summed over the polar modes, α is 1.29, and with a mean phonon of 21 meV the length √(ħ/2mω) is 20.1 Å. The polaron is bound by 27.8 meV, and its mass is 0.55.", "With so narrow a calculated gap, ε∞ and a light band's mass can be far off, and the polarons' values with them."]}, "run_times": {"this_property": ["r²SCAN+rVV10 finite-difference Γ-point phonons with their ground state (8 atoms, 5×5×5 k-mesh): 3.0 min on 16 vCPUs (AMD EPYC).", "r²SCAN DFPT permittivity and Born charges with their ground state (8 atoms, 5×5×5 k-mesh, further k-points of its own for the field's response): 62 s on 16 vCPUs (AMD EPYC).", "r²SCAN+rVV10 single point with band energies, 2 runs (8 atoms, 5×5×5 k-mesh, bands at 189 k-points): 13 to 18 s each on 16 vCPUs (AMD EPYC).", "Together these used 72 vCPU-minutes."]}}